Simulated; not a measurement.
{"formula": "LiGaBr4", "space_group": "P2_1/c", "property": "surface energy and band edges", "of": {"face": "(0 1 0)", "termination": "Li, with Br at 1.05 Å beneath it as cut"}, "method": {"name": "r²SCAN+rVV10 on a slab, with HSE06 for the band edges that are marked so", "program": "dft", "known_error": "In our tests on ten faces, ionisation energies were on average 0.4 eV off in HSE06 and 0.8 in r²SCAN, and up to 1.1 and 1.7 too low (MgO), and seven faces' affinities 0.3 and 0.4 eV off on average, and up to 0.9 and 1.2; the surface energy is untested."}, "notes": ["The cut isn't flat, but goes round some atoms.", "The cut breaks 6.0 Li–Br (2.62 to 2.81 Å) and 2.0 Ga–Br (2.36 Å) bonds per nm², for the two new faces together.", "The slab is bare and stoichiometric. A learned potential (PET-OMat) chose its cut and starting positions, from which r²SCAN+rVV10 relaxed it, with its middle held. A reconstruction may have been missed.", "The remaining notes are on the crystal's structure and ground state.", "The gap of a halide in r²SCAN+rVV10 is typically 25 to 35% too narrow, by our tests."], "caution": "Some of these results are doubtful; see the notes after them.", "values": {"surface_energy_J_per_m2": 0.19, "ionisation_energy_eV": 7.47, "electron_affinity_eV": 3.5, "ionisation_energy_hse06_eV": 7.94, "electron_affinity_hse06_eV": 3.22, "gap_at_face_eV": 3.98, "tensile_surface_stress_averaged_over_directions_N_per_m": 0.1, "outer_atoms_move_out_from_slab_middle_A": {"Li": -1.25}}, "structure": {"cell": {"a": 7.38, "b": 6.736, "c": 13.48, "beta": 92.85}, "sites": [["Li", "4e", 0.1482, 0.0088, 0.3733], ["Ga", "4e", 0.2984, 0.1772, 0.5998], ["Br", "4e", 0.0632, 0.1745, 0.187], ["Br", "4e", 0.1892, 0.6474, 0.067], ["Br", "4e", 0.3122, 0.1726, 0.945], ["Br", "4e", 0.4315, 0.6867, 0.8052]], "relaxed_in": "r²SCAN+rVV10", "starting_structure": "a calculated one from the Materials Project", "slab": {"atoms": 72, "thickness_A": 20.2, "surface_cell": {"a": 7.38, "b": 13.48, "gamma": 92.8}}}, "ground_state": {"method": "r²SCAN+rVV10", "program": "dft", "energy_above_hull_meV_per_atom": 0, "magnetic_order": "none"}, "notes_on_the_results": {"notes": ["Relaxing forms new Ga–Br bonds of 2.36 Å in place of severed ones.", "It moves Br atoms by up to 2.5 Å, so the values are of a face that has rearranged, and may no longer end as it was cut.", "Another cut of this face gives 0.13 J/m²."]}, "run_times": {"this_property": ["The learned potential PET-OMat, first guess at the structure, which DFT may not use (24 atoms): 10 s on 4 vCPUs (AMD EPYC).", "The learned potential PET-OMat, screening and relaxations of candidate slabs, 5 runs: from 5 s (at most 128 atoms) to 6.5 min (at most 128 atoms, 13 faces) on 16 vCPUs (AMD EPYC), summing to 13 min.", "r²SCAN+rVV10 relaxation in a fixed cell, 8 runs (cell with vacuum): from 15 s (24 atoms, 9 k-points, 5 steps) to 3.7 min (216 atoms, 2 k-points, 5 steps) on 16 vCPUs (AMD EPYC), summing to 9.8 min.", "r²SCAN+rVV10 single point, 12 runs: from 9 s (24 atoms, 26 k-points) to 87 s (216 atoms, 2 k-points, cell with vacuum) on 16 vCPUs, summing to 6.2 min.", "r²SCAN+rVV10 single point, 3 runs (24 atoms): from 17 s (18 k-points) to 26 s (9 k-points, cell with vacuum) on 4 vCPUs (AMD EPYC), summing to 62 s.", "r²SCAN+rVV10 single point with band energies, 4 runs (cell with vacuum): from 57 s (48 atoms, 9 k-points, bands at 16 k-points) to 8.2 min (216 atoms, 2 k-points, bands at 10 k-points) on 16 vCPUs, summing to 12 min.", "r²SCAN+rVV10 single point with band energies, 2 runs (24 atoms, bands at 1 k-point): 11 s (8 k-points) and 13 s (12 k-points) on 4 vCPUs (AMD EPYC).", "HSE06 single point with band energies (24 atoms, 8 k-points, bands at 1 k-point): 19 s on 16 vCPUs (AMD EPYC).", "HSE06 single point, 4 runs (cell with vacuum): from 31 s (24 atoms, 4 k-points) to 4.7 min (144 atoms, 1 k-point) on 16 vCPUs, summing to 6.8 min.", "Together these used 13 vCPU-hours.", "These runs were for 4 cuts of its faces together."]}}